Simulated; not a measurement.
{"formula": "InAsS3", "space_group": "Cmc2_1", "property": "large polarons", "method": {"name": "r²SCAN+rVV10, by Fröhlich's model and Feynman's solution of it, from the band masses, the Born charges and the vibrations at Γ, with the response to a field in r²SCAN", "program": "dft", "known_error": "In our tests on six simple semiconductors and halides, the electrons' coupling lay within 20% of the value that follows from measurements in five (listed by Devreese, arXiv:cond-mat/0004497) and was half of it in CuCl (whose measured phonon we took from memory), and holes, edges of d or f bands and compounds of Pb, Bi or Po weren't tested."}, "notes": ["Spin–orbit coupling is left out. Where an edge is made of the levels of In or As, other than s levels, it can change that carrier's mass severalfold, and the other values change with the mass.", "Masses are in electron masses, at the polar phonons' energy from each band edge, and α is the Fröhlich coupling. The model leaves out short-range forces, which can trap a carrier whatever its α.", "Here k is in the reciprocal vectors of the cell that is given.", "The remaining notes are on the crystal's structure and ground state.", "The gap in r²SCAN+rVV10 is typically 20 to 30% too narrow, by our tests."], "caution": "Some of these results are doubtful; see the notes after them.", "values": {"electron_frohlich_coupling": 1.31, "electron_polaron_binding_meV": 38, "electron_polaron_mass_m_e": 0.64, "hole_frohlich_coupling": 1.53, "hole_polaron_binding_meV": 44, "hole_polaron_mass_m_e": 1.0, "mean_longitudinal_polar_phonon_meV": 29}, "structure": {"cell": {"a": 3.692, "b": 18.704, "c": 6.313}, "sites": [["In", "4a", 0, 0.164, 0], ["As", "4a", 0, 0.3546, 0.001], ["S", "4a", 0, 0.0803, 0.3419], ["S", "4a", 0, 0.2505, 0.6501], ["S", "4a", 0, 0.4137, 0.3225]], "relaxed_in": "r²SCAN+rVV10", "starting_structure": "a calculated one from the Alexandria database"}, "ground_state": {"method": "r²SCAN+rVV10", "program": "dft", "energy_above_hull_meV_per_atom": 40, "magnetic_order": "none"}, "notes_on_the_results": {"notes": ["ε∞ is 9.15 and ε₀ is 40.5, and 1/ε∞ − 1/ε₀, as a mean over directions, is 0.0765. The longitudinal polar modes that screen most lie between 12 and 43 meV. One mean stands for them only roughly.", "Electrons, at Γ: the conductivity mass is 0.43, and α uses ⟨√m⟩² = 0.62. Summed over the polar modes, α is 1.31, and with a mean phonon of 28 meV the length √(ħ/2mω) is 14.8 Å. The polaron is bound by 37.6 meV, and its mass is 0.64. With the band's anisotropy, the coupling is taken to add to the polaron's mass as α = 2.01 would in a round band. By direction and band, the masses run from about 0.17 to 1.6 or more, so one mass stands for them only roughly.", "Holes, at a point near k = (0.2, 1, 0): the conductivity mass is 0.67, and α uses ⟨√m⟩² = 0.83. Summed over the polar modes, α is 1.53, and with a mean phonon of 28 meV the length √(ħ/2mω) is 12.8 Å. The polaron is bound by 43.7 meV, and its mass is 1.0. With the band's anisotropy, the coupling is taken to add to the polaron's mass as α = 2.05 would in a round band. By direction and band, the masses run from about 0.37 to 4.3 or more, so one mass stands for them only roughly.", "The lowest vibration at Γ, at 16 cm⁻¹, is too near zero to tell whether the crystal would distort.", "In this method a strain lowers the structure's energy, so it is mechanically unstable, and these values are for it undistorted.", "With so narrow a calculated gap, ε∞ and a light band's mass can be far off, and the polarons' values with them."]}, "run_times": {"this_property": ["r²SCAN+rVV10 finite-difference Γ-point phonons with their ground state (10 atoms, 60 k-points): 55 s on 16 vCPUs (AMD EPYC).", "r²SCAN DFPT permittivity and Born charges with their ground state (10 atoms, 60 k-points, further k-points of its own for the field's response): 28 s on 16 vCPUs (AMD EPYC).", "r²SCAN+rVV10 single point with band energies (10 atoms, 40 k-points, bands at 56 k-points): 16 s on 4 vCPUs (AMD EPYC).", "r²SCAN+rVV10 single point with band energies (10 atoms, 40 k-points, bands at 98 k-points): 10 s on 16 vCPUs (AMD EPYC).", "Together these used 26 vCPU-minutes."]}}